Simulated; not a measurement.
{"material": "amorphous In₀.₈Ga₀.₂O₁.₅ on InP", "family": "amorphous insulators on silicon, germanium and other cubic channels", "design": {"channel": "InP", "host": "In", "guest": "Ga", "share": 0.2, "nitrogen": 0}, "what": "one periodic stack of amorphous In₀.₈Ga₀.₂O₁.₅ and InP(001), with two interfaces", "formula": "Ga13In101O111P40", "method": "A stack is periodic, with two abrupt interfaces on InP(001), and has no native oxide, interlayer, hydrogen or fixed charge. Both of the channel's faces end in In. The insulator has just enough extra anions to take the electrons of the faces' cut bonds. The insulator was melted and quenched between the faces by the learned potential PET-MAD, with every mass set to 25 u, under restraints that keep the channel whole, its back bonds free of anions, the anions apart and the film unpolarised. Then r²SCAN relaxed it for up to about eight steps at one k-point, with the channel's inner planes held, and lined up the two sides by the potentials at their atoms. The insulator's edges are medians over 6 cells of the glass alone, which PET-MAD quenched and r²SCAN relaxed. They are from PBE0 with 1/ε∞ of exact exchange, in one snapshot of PET-MAD's zero-point and 300 K vibrations. The channel's edges are HSE06's at r²SCAN's lattice, with the valence edge raised as spin–orbit coupling raises r²SCAN's. The code is our DFT code, but for the channel's lattice and spin–orbit shift and the glass's ε∞, which are VASP's.", "check_against_measurements": {"summary": "This method failed its check, against internal photoemission from one group on 12 channels and photoemission from seven groups on silicon. Between channels, a change in the insulator's conduction edge over the channel's valence edge was 0.68 eV off (root mean square), where 0.5 was allowed and predicting no change gives 0.70. A change of insulator was 0.69 eV off for electrons, against 0.64, and 0.87 for holes, against 0.92. Without silica, both were about twice as far off as predicting no change. Against internal photoemission, the conduction edges of insulators other than silica lay 0.5 eV too low on silicon, on average, and 0.5 eV too high on germanium. Barriers for holes were 0.7 eV too high on average, and Al₂O₃'s and HfO₂'s on silicon 0.9 to 2.3 eV too high. Nine of the alloy channels weren't compared, SiGe among them. The channel's gap, which the barrier for electrons subtracts, is unchecked, as are the density, the permittivity and the bonds.", "properties": {}}, "caveats": ["The potential feels no long-range field, and it sets where the ions near the interface end up, and so the interface's dipole. Melting eight pairs again in r²SCAN moved their mean barriers by up to 0.7 eV, and the standard errors leave that out.", "A stack has a gap if r²SCAN gives it over 0.3 eV at its one k-point. The others are averaged in, and the mean is unsound if they are the majority.", "By our own rule, a cell is partly crystallised if its cations' strongest Bragg peak is over half a perfect crystal's. Glassy ones have 0.15 to 0.4 of it, and some lie between.", "The hybrid's gaps of these glasses can miss those of real films by about 2 eV either way. Silica's is 9.9 eV against a measured 8.9 (Afanas'ev and Stesmans, 2000)."], "this_stack": {"electron_barrier_ev": -1.232, "hole_barrier_ev": 2.701, "r2scan_gap_at_one_k_point_ev": 0.099}, "mean_of_all_stacks": {"electron_barrier_ev": -1.061, "hole_barrier_ev": 2.53, "percent_with_a_gap": 60.0}, "partly_crystallised": false, "strongest_bragg_peak_of_the_cations": 0.292, "mean_atom_of_the_channel_faces": {"bonds_to_insulator_anions": 2.5, "bonds_to_insulator_cations": 0.188, "bonds_along_the_face": 0.0, "share_with_under_four_bonds": 0.0}, "largest_force_left_ev_angstrom": 0.072, "quench_ps": 13.8, "structure_from_learned_potential": {"lattice_angstrom": [[11.81, 0.0, 0.0], [0.0, 11.81, 0.0], [0.0, 0.0, 33.939]], "sites_fractional": [["In", 0.0236, 0.004, 0.4454], ["In", 0.2563, 0.2727, 0.4415], ["In", 0.9763, 0.4854, 0.4293], ["In", 0.2623, 0.7819, 0.4385], ["In", 0.5056, 0.0193, 0.4305], ["In", 0.7509, 0.2455, 0.4379], ["In", 0.4962, 0.4854, 0.4308], ["In", 0.7883, 0.7811, 0.4381], ["P", 0.1277, 0.3791, 0.3922], ["P", 0.3743, 0.1444, 0.3917], ["P", 0.1298, 0.8832, 0.3913], ["P", 0.3745, 0.6327, 0.3953], ["P", 0.6336, 0.373, 0.3903], ["P", 0.8849, 0.1196, 0.3973], ["P", 0.6364, 0.8781, 0.3953], ["P", 0.8755, 0.6347, 0.3897], ["In", 0.0012, 0.2474, 0.3504], ["In", 0.2553, 0.0081, 0.3499], ["In", 0.0081, 0.756, 0.3485], ["In", 0.2525, 0.5065, 0.3494], ["In", 0.5037, 0.254, 0.3475], ["In", 0.7576, 0.0045, 0.3501], ["In", 0.5042, 0.7525, 0.3506], ["In", 0.7524, 0.5041, 0.3477], ["P", 0.125, 0.125, 0.3045], ["P", 0.375, 0.375, 0.3045], ["P", 0.125, 0.625, 0.3045], ["P", 0.375, 0.875, 0.3045], ["P", 0.625, 0.125, 0.3045], ["P", 0.875, 0.375, 0.3045], ["P", 0.625, 0.625, 0.3045], ["P", 0.875, 0.875, 0.3045], ["In", 0.0, 0.0, 0.261], ["In", 0.25, 0.25, 0.261], ["In", 0.0, 0.5, 0.261], ["In", 0.25, 0.75, 0.261], ["In", 0.5, 0.0, 0.261], ["In", 0.75, 0.25, 0.261], ["In", 0.5, 0.5, 0.261], ["In", 0.75, 0.75, 0.261], ["P", 0.125, 0.375, 0.2175], ["P", 0.375, 0.125, 0.2175], ["P", 0.125, 0.875, 0.2175], ["P", 0.375, 0.625, 0.2175], ["P", 0.625, 0.375, 0.2175], ["P", 0.875, 0.125, 0.2175], ["P", 0.625, 0.875, 0.2175], ["P", 0.875, 0.625, 0.2175], ["In", 0.0, 0.25, 0.174], ["In", 0.25, 0.0, 0.174], ["In", 0.0, 0.75, 0.174], ["In", 0.25, 0.5, 0.174], ["In", 0.5, 0.25, 0.174], ["In", 0.75, 0.0, 0.174], ["In", 0.5, 0.75, 0.174], ["In", 0.75, 0.5, 0.174], ["P", 0.125, 0.125, 0.1305], ["P", 0.375, 0.375, 0.1305], ["P", 0.125, 0.625, 0.1305], ["P", 0.375, 0.875, 0.1305], ["P", 0.625, 0.125, 0.1305], ["P", 0.875, 0.375, 0.1305], ["P", 0.625, 0.625, 0.1305], ["P", 0.875, 0.875, 0.1305], ["In", 0.9976, 0.0013, 0.0871], ["In", 0.2518, 0.2477, 0.0866], ["In", 0.0049, 0.4995, 0.0867], ["In", 0.2546, 0.743, 0.0842], ["In", 0.5023, 0.9978, 0.0858], ["In", 0.7477, 0.2519, 0.0857], ["In", 0.503, 0.4953, 0.085], ["In", 0.7476, 0.7519, 0.0849], ["P", 0.1396, 0.3827, 0.0431], ["P", 0.3672, 0.1146, 0.0436], ["P", 0.1212, 0.8757, 0.0453], ["P", 0.3754, 0.6101, 0.0411], ["P", 0.6288, 0.3745, 0.0394], ["P", 0.8735, 0.1246, 0.0429], ["P", 0.6272, 0.879, 0.0397], ["P", 0.8801, 0.6256, 0.0441], ["In", 0.993, 0.2727, 0.0069], ["In", 0.2609, 0.9687, 0.9974], ["In", 0.9929, 0.7606, 0.0002], ["In", 0.2681, 0.4823, 0.9857], ["In", 0.5029, 0.2316, 0.0021], ["In", 0.7498, 0.0131, 0.9934], ["In", 0.4962, 0.746, 0.9982], ["In", 0.7613, 0.5089, 0.9964], ["O", 0.6457, 0.7679, 0.5509], ["O", 0.8775, 0.8722, 0.9713], ["O", 0.4487, 0.569, 0.7509], ["O", 0.2924, 0.747, 0.6024], ["In", 0.5591, 0.0092, 0.8299], ["O", 0.1737, 0.898, 0.5555], ["O", 0.1994, 0.0965, 0.8876], ["O", 0.1405, 0.3049, 0.6422], ["In", 0.42, 0.1825, 0.5625], ["In", 0.1891, 0.1328, 0.5132], ["In", 0.4137, 0.9326, 0.514], ["O", 0.387, 0.3461, 0.9717], ["In", 0.4324, 0.7274, 0.7925], ["O", 0.2635, 0.1817, 0.8168], ["In", 0.515, 0.0048, 0.9288], ["O", 0.3092, 0.5267, 0.6325], ["O", 0.6317, 0.0543, 0.8853], ["In", 0.532, 0.992, 0.628], ["O", 0.0673, 0.6126, 0.5546], ["Ga", 0.2715, 0.9047, 0.597], ["In", 0.4882, 0.7562, 0.6852], ["O", 0.5386, 0.184, 0.8201], ["In", 0.7403, 0.8134, 0.6415], ["In", 0.087, 0.3382, 0.7504], ["O", 0.2412, 0.175, 0.5709], ["In", 0.118, 0.4452, 0.5269], ["Ga", 0.2725, 0.9592, 0.9066], ["O", 0.8553, 0.3801, 0.455], ["O", 0.2961, 0.991, 0.7481], ["In", 0.2274, 0.1582, 0.6297], ["O", 0.8543, 0.868, 0.7509], ["In", 0.0944, 0.1175, 0.8359], ["In", 0.2587, 0.4034, 0.6749], ["O", 0.4656, 0.2209, 0.897], ["In", 0.1967, 0.4132, 0.8467], ["In", 0.721, 0.4935, 0.8979], ["In", 0.1304, 0.8139, 0.7708], ["In", 0.5293, 0.2225, 0.6742], ["O", 0.8184, 0.2321, 0.5928], ["Ga", 0.6607, 0.1065, 0.5102], ["O", 0.006, 0.221, 0.7903], ["O", 0.3219, 0.8056, 0.987], ["In", 0.9844, 0.9927, 0.9345], ["O", 0.4323, 0.9466, 0.6782], ["In", 0.625, 0.2441, 0.8708], ["Ga", 0.022, 0.9429, 0.5576], ["O", 0.4717, 0.3552, 0.5655], ["O", 0.3511, 0.0302, 0.9484], ["Ga", 0.344, 0.1625, 0.865], ["O", 0.7076, 0.5397, 0.7328], ["O", 0.0242, 0.7035, 0.7374], ["O", 0.1443, 0.9287, 0.9451], ["O", 0.0274, 0.0498, 0.5144], ["O", 0.4219, 0.1573, 0.6289], ["O", 0.9568, 0.0102, 0.8705], ["O", 0.0664, 0.2831, 0.8625], ["O", 0.0952, 0.5437, 0.871], ["In", 0.8265, 0.0822, 0.6317], ["O", 0.586, 0.9632, 0.5135], ["In", 0.7451, 0.7158, 0.7392], ["In", 0.4516, 0.6824, 0.9041], ["In", 0.4239, 0.4666, 0.5193], ["O", 0.5968, 0.1639, 0.5569], ["Ga", 0.4152, 0.3552, 0.9191], ["In", 0.2245, 0.7024, 0.5412], ["O", 0.7909, 0.6752, 0.6081], ["O", 0.6444, 0.644, 0.9808], ["O", 0.3488, 0.4394, 0.8164], ["In", 0.2942, 0.1776, 0.7561], ["O", 0.7619, 0.3123, 0.7804], ["O", 0.7905, 0.0212, 0.5258], ["Ga", 0.9492, 0.8203, 0.7065], ["O", 0.6639, 0.827, 0.6989], ["O", 0.3885, 0.3826, 0.4635], ["In", 0.7325, 0.7476, 0.9408], ["In", 0.7413, 0.5378, 0.642], ["O", 0.3678, 0.1018, 0.5097], ["O", 0.8869, 0.4823, 0.816], ["O", 0.6703, 0.338, 0.9216], ["O", 0.896, 0.2202, 0.666], ["Ga", 0.7029, 0.9093, 0.5479], ["O", 0.0168, 0.1765, 0.9525], ["O", 0.2808, 0.3175, 0.8905], ["O", 0.1663, 0.1085, 0.4523], ["O", 0.0207, 0.7659, 0.8191], ["O", 0.4019, 0.0132, 0.8701], ["O", 0.0889, 0.6742, 0.9571], ["O", 0.4411, 0.3793, 0.6726], ["O", 0.0788, 0.6821, 0.6466], ["In", 0.6159, 0.2144, 0.7667], ["In", 0.5491, 0.4784, 0.7125], ["O", 0.571, 0.592, 0.6643], ["In", 0.9025, 0.1567, 0.5427], ["In", 0.9766, 0.7122, 0.5016], ["In", 0.4714, 0.9836, 0.7364], ["O", 0.8835, 0.4058, 0.8933], ["In", 0.7285, 0.4921, 0.7918], ["O", 0.9782, 0.3419, 0.5489], ["Ga", 0.7891, 0.0191, 0.8809], ["In", 0.9588, 0.3257, 0.6209], ["O", 0.5208, 0.5754, 0.5679], ["O", 0.7335, 0.6763, 0.7993], ["O", 0.0628, 0.9826, 0.7937], ["In", 0.2522, 0.9164, 0.6931], ["In", 0.8339, 0.2595, 0.929], ["O", 0.1797, 0.5375, 0.7033], ["In", 0.0165, 0.595, 0.8187], ["O", 0.5529, 0.5419, 0.4858], ["O", 0.861, 0.9293, 0.67], ["In", 0.0041, 0.5726, 0.6938], ["O", 0.5971, 0.1001, 0.974], ["O", 0.1398, 0.1779, 0.7232], ["O", 0.9346, 0.8541, 0.4617], ["O", 0.2983, 0.8029, 0.9019], ["O", 0.4153, 0.9529, 0.5815], ["In", 0.7425, 0.9851, 0.7182], ["O", 0.6221, 0.0332, 0.7627], ["O", 0.1537, 0.7318, 0.4848], ["O", 0.6423, 0.3129, 0.7127], ["O", 0.8191, 0.0744, 0.9364], ["O", 0.918, 0.4927, 0.6382], ["Ga", 0.2336, 0.7365, 0.9469], ["O", 0.2698, 0.5291, 0.5347], ["O", 0.7568, 0.4636, 0.5418], ["O", 0.3256, 0.606, 0.9434], ["O", 0.1252, 0.4732, 0.7912], ["O", 0.6482, 0.6529, 0.8916], ["O", 0.9434, 0.8085, 0.5563], ["O", 0.4769, 0.4812, 0.8984], ["In", 0.6744, 0.3204, 0.5683], ["In", 0.6861, 0.7763, 0.8474], ["In", 0.0049, 0.5262, 0.9246], ["O", 0.1808, 0.3053, 0.4971], ["O", 0.3853, 0.7649, 0.5273], ["O", 0.4884, 0.8091, 0.7442], ["O", 0.9682, 0.0542, 0.5917], ["In", 0.1378, 0.2574, 0.9197], ["O", 0.6493, 0.0853, 0.6671], ["Ga", 0.8673, 0.4004, 0.5094], ["In", 0.2774, 0.5296, 0.7606], ["In", 0.8272, 0.2909, 0.7184], ["O", 0.0788, 0.9151, 0.7159], ["O", 0.8453, 0.1177, 0.7362], ["In", 0.6716, 0.612, 0.5243], ["O", 0.7773, 0.8534, 0.8946], ["O", 0.7079, 0.9565, 0.6024], ["O", 0.5404, 0.8202, 0.9388], ["O", 0.6453, 0.3988, 0.624], ["O", 0.459, 0.1724, 0.7314], ["O", 0.8661, 0.3642, 0.9786], ["O", 0.2671, 0.3534, 0.7375], ["In", 0.9125, 0.9022, 0.8148], ["O", 0.6252, 0.433, 0.8391], ["O", 0.2101, 0.9861, 0.6386], ["In", 0.966, 0.6677, 0.5996], ["O", 0.2584, 0.7025, 0.783], ["O", 0.3058, 0.7479, 0.6849], ["O", 0.7536, 0.955, 0.8285], ["In", 0.4826, 0.7446, 0.5779], ["O", 0.8562, 0.694, 0.6874], ["O", 0.7996, 0.6802, 0.4883], ["O", 0.3883, 0.8998, 0.4541], ["O", 0.7761, 0.2465, 0.509], ["In", 0.477, 0.4745, 0.6168], ["Ga", 0.2359, 0.6593, 0.6469], ["In", 0.9024, 0.3127, 0.8341], ["O", 0.4553, 0.6403, 0.8438], ["O", 0.988, 0.5191, 0.4902], ["In", 0.013, 0.0743, 0.7421], ["O", 0.8006, 0.1962, 0.8663], ["O", 0.838, 0.5886, 0.9406], ["O", 0.1246, 0.4139, 0.9507], ["O", 0.6213, 0.1358, 0.4586], ["Ga", 0.4736, 0.4866, 0.8436], ["O", 0.5341, 0.8416, 0.8269], ["O", 0.9544, 0.415, 0.7214], ["O", 0.5535, 0.8059, 0.6297]]}, "structure_after_r2scan": {"lattice_angstrom": [[11.81, 0.0, 0.0], [0.0, 11.81, 0.0], [0.0, 0.0, 33.939]], "sites_fractional": [["In", 0.0172, 0.0078, 0.4444], ["In", 0.2533, 0.2646, 0.4447], ["In", 0.9766, 0.4818, 0.4301], ["In", 0.257, 0.7834, 0.4375], ["In", 0.5064, 0.0173, 0.4293], ["In", 0.7449, 0.2501, 0.4346], ["In", 0.4894, 0.4853, 0.4314], ["In", 0.7866, 0.7808, 0.4366], ["P", 0.1287, 0.3753, 0.3938], ["P", 0.3725, 0.1438, 0.3925], ["P", 0.1252, 0.8861, 0.3912], ["P", 0.3695, 0.6328, 0.3958], ["P", 0.6281, 0.3784, 0.3897], ["P", 0.8809, 0.1219, 0.3968], ["P", 0.6345, 0.876, 0.3945], ["P", 0.8775, 0.633, 0.3905], ["In", 0.0015, 0.2481, 0.3502], ["In", 0.2554, 0.0077, 0.3497], ["In", 0.0077, 0.7555, 0.3482], ["In", 0.2502, 0.5037, 0.3495], ["In", 0.5017, 0.2528, 0.3474], ["In", 0.7563, 0.0037, 0.3494], ["In", 0.5012, 0.75, 0.3502], ["In", 0.7531, 0.5051, 0.3475], ["P", 0.125, 0.125, 0.3045], ["P", 0.375, 0.375, 0.3045], ["P", 0.125, 0.625, 0.3045], ["P", 0.375, 0.875, 0.3045], ["P", 0.625, 0.125, 0.3045], ["P", 0.875, 0.375, 0.3045], ["P", 0.625, 0.625, 0.3045], ["P", 0.875, 0.875, 0.3045], ["In", 0.0, 0.0, 0.261], ["In", 0.25, 0.25, 0.261], ["In", 0.0, 0.5, 0.261], ["In", 0.25, 0.75, 0.261], ["In", 0.5, 0.0, 0.261], ["In", 0.75, 0.25, 0.261], ["In", 0.5, 0.5, 0.261], ["In", 0.75, 0.75, 0.261], ["P", 0.125, 0.375, 0.2175], ["P", 0.375, 0.125, 0.2175], ["P", 0.125, 0.875, 0.2175], ["P", 0.375, 0.625, 0.2175], ["P", 0.625, 0.375, 0.2175], ["P", 0.875, 0.125, 0.2175], ["P", 0.625, 0.875, 0.2175], ["P", 0.875, 0.625, 0.2175], ["In", 0.0, 0.25, 0.174], ["In", 0.25, 0.0, 0.174], ["In", 0.0, 0.75, 0.174], ["In", 0.25, 0.5, 0.174], ["In", 0.5, 0.25, 0.174], ["In", 0.75, 0.0, 0.174], ["In", 0.5, 0.75, 0.174], ["In", 0.75, 0.5, 0.174], ["P", 0.125, 0.125, 0.1305], ["P", 0.375, 0.375, 0.1305], ["P", 0.125, 0.625, 0.1305], ["P", 0.375, 0.875, 0.1305], ["P", 0.625, 0.125, 0.1305], ["P", 0.875, 0.375, 0.1305], ["P", 0.625, 0.625, 0.1305], ["P", 0.875, 0.875, 0.1305], ["In", 0.9965, 0.0019, 0.0874], ["In", 0.2508, 0.2483, 0.0868], ["In", 0.0041, 0.4993, 0.0869], ["In", 0.253, 0.7437, 0.0846], ["In", 0.5006, 0.9988, 0.0858], ["In", 0.7466, 0.2521, 0.0859], ["In", 0.5009, 0.4962, 0.0852], ["In", 0.7467, 0.7522, 0.0852], ["P", 0.1354, 0.3804, 0.0422], ["P", 0.363, 0.1129, 0.0429], ["P", 0.1163, 0.8735, 0.0449], ["P", 0.3702, 0.6084, 0.0409], ["P", 0.6248, 0.3723, 0.039], ["P", 0.8686, 0.1215, 0.0423], ["P", 0.623, 0.8764, 0.0392], ["P", 0.8758, 0.6223, 0.0438], ["In", 0.9859, 0.2704, 0.0069], ["In", 0.2551, 0.9666, 0.9974], ["In", 0.9871, 0.7577, 0.0004], ["In", 0.2623, 0.4785, 0.9863], ["In", 0.4987, 0.2297, 0.002], ["In", 0.7429, 0.0101, 0.9933], ["In", 0.4907, 0.7427, 0.9983], ["In", 0.7545, 0.5063, 0.9967], ["O", 0.634, 0.7788, 0.5489], ["O", 0.8694, 0.8654, 0.9699], ["O", 0.4383, 0.5624, 0.7532], ["O", 0.2615, 0.7614, 0.5977], ["In", 0.5479, 0.0045, 0.8301], ["O", 0.1677, 0.9502, 0.5507], ["O", 0.1898, 0.0898, 0.8867], ["O", 0.1281, 0.3166, 0.6428], ["In", 0.4063, 0.196, 0.5639], ["In", 0.1727, 0.132, 0.517], ["In", 0.3916, 0.9463, 0.5116], ["O", 0.3803, 0.3424, 0.9713], ["In", 0.4227, 0.7223, 0.7918], ["O", 0.254, 0.1751, 0.8163], ["In", 0.5068, 0.0003, 0.929], ["O", 0.2997, 0.5409, 0.6344], ["O", 0.6224, 0.049, 0.8847], ["In", 0.5172, 0.9972, 0.6277], ["O", 0.063, 0.6057, 0.5568], ["Ga", 0.2551, 0.9201, 0.5934], ["In", 0.4732, 0.7589, 0.6834], ["O", 0.5296, 0.179, 0.8194], ["In", 0.723, 0.8187, 0.6378], ["In", 0.0797, 0.3434, 0.7467], ["O", 0.2291, 0.1953, 0.5732], ["In", 0.1075, 0.4416, 0.5285], ["Ga", 0.2619, 0.9529, 0.9064], ["O", 0.8531, 0.3775, 0.4551], ["O", 0.2845, 0.9895, 0.7477], ["In", 0.2086, 0.1665, 0.6313], ["O", 0.841, 0.8638, 0.7485], ["In", 0.0854, 0.1118, 0.8349], ["In", 0.2499, 0.4125, 0.6747], ["O", 0.4568, 0.2161, 0.8963], ["In", 0.1836, 0.4072, 0.8479], ["In", 0.7152, 0.4884, 0.8975], ["In", 0.1183, 0.8094, 0.7683], ["In", 0.5158, 0.2235, 0.6749], ["O", 0.7998, 0.2367, 0.5937], ["Ga", 0.6438, 0.1211, 0.509], ["O", 0.0015, 0.2204, 0.7872], ["O", 0.3168, 0.8045, 0.9857], ["In", 0.9746, 0.9865, 0.9339], ["O", 0.4204, 0.9489, 0.678], ["In", 0.6164, 0.2391, 0.8704], ["Ga", 0.0087, 0.954, 0.5554], ["O", 0.4645, 0.3664, 0.5685], ["O", 0.3418, 0.0272, 0.9468], ["Ga", 0.3337, 0.1567, 0.8649], ["O", 0.6939, 0.5371, 0.7317], ["O", 0.0123, 0.7079, 0.7324], ["O", 0.1349, 0.9241, 0.9444], ["O", 0.0036, 0.0614, 0.5129], ["O", 0.4115, 0.1587, 0.6294], ["O", 0.9482, 0.0045, 0.8689], ["O", 0.0561, 0.2756, 0.8617], ["O", 0.0856, 0.5397, 0.8724], ["In", 0.8116, 0.0874, 0.6313], ["O", 0.5653, 0.9769, 0.5119], ["In", 0.7293, 0.7147, 0.738], ["In", 0.4423, 0.6784, 0.9042], ["In", 0.4196, 0.4696, 0.5195], ["O", 0.5816, 0.176, 0.5562], ["Ga", 0.4052, 0.3496, 0.9187], ["In", 0.217, 0.6925, 0.5391], ["O", 0.7805, 0.6803, 0.6064], ["O", 0.6387, 0.6416, 0.9801], ["O", 0.3362, 0.4364, 0.8181], ["In", 0.2836, 0.1761, 0.7557], ["O", 0.7529, 0.3078, 0.7795], ["O", 0.7718, 0.0316, 0.5245], ["Ga", 0.9363, 0.8223, 0.7036], ["O", 0.651, 0.827, 0.6967], ["O", 0.3851, 0.3806, 0.4655], ["In", 0.727, 0.7439, 0.9401], ["In", 0.7371, 0.5517, 0.6467], ["O", 0.3539, 0.1174, 0.5113], ["O", 0.8757, 0.4789, 0.8156], ["O", 0.6635, 0.3325, 0.9209], ["O", 0.8878, 0.2229, 0.6648], ["Ga", 0.6806, 0.9235, 0.5456], ["O", 0.0059, 0.171, 0.9518], ["O", 0.2711, 0.3099, 0.8902], ["O", 0.1642, 0.102, 0.4555], ["O", 0.0075, 0.7602, 0.8157], ["O", 0.3925, 0.0078, 0.8685], ["O", 0.0828, 0.6681, 0.9576], ["O", 0.43, 0.383, 0.6713], ["O", 0.065, 0.6832, 0.6469], ["In", 0.6061, 0.2104, 0.7664], ["In", 0.5357, 0.4781, 0.7123], ["O", 0.5546, 0.5988, 0.6657], ["In", 0.8837, 0.1649, 0.5426], ["In", 0.9697, 0.7147, 0.5002], ["In", 0.4599, 0.9802, 0.7367], ["O", 0.8754, 0.3994, 0.8919], ["In", 0.7185, 0.488, 0.7907], ["O", 0.9647, 0.3444, 0.5516], ["Ga", 0.7801, 0.0147, 0.8798], ["In", 0.9446, 0.3307, 0.6191], ["O", 0.5057, 0.5882, 0.5675], ["O", 0.7209, 0.6722, 0.7978], ["O", 0.0515, 0.9795, 0.7919], ["In", 0.239, 0.9225, 0.6917], ["In", 0.8278, 0.2543, 0.9284], ["O", 0.1553, 0.5194, 0.7095], ["In", 0.006, 0.59, 0.821], ["O", 0.5466, 0.5466, 0.4861], ["O", 0.8499, 0.9237, 0.6673], ["In", 0.9908, 0.5703, 0.6929], ["O", 0.5899, 0.0961, 0.9734], ["O", 0.1342, 0.1775, 0.7191], ["O", 0.9294, 0.8569, 0.4616], ["O", 0.2882, 0.7974, 0.9011], ["O", 0.4043, 0.9543, 0.5804], ["In", 0.7312, 0.9827, 0.7168], ["O", 0.6125, 0.0299, 0.7614], ["O", 0.1457, 0.7325, 0.4847], ["O", 0.6298, 0.3113, 0.7125], ["O", 0.8103, 0.0689, 0.9348], ["O", 0.9101, 0.4972, 0.6374], ["Ga", 0.2262, 0.7319, 0.9473], ["O", 0.2629, 0.5235, 0.5347], ["O", 0.748, 0.473, 0.5422], ["O", 0.3194, 0.6022, 0.9435], ["O", 0.113, 0.4679, 0.7927], ["O", 0.6417, 0.6471, 0.8905], ["O", 0.9546, 0.8092, 0.556], ["O", 0.4672, 0.4759, 0.898], ["In", 0.6626, 0.3319, 0.5691], ["In", 0.6761, 0.7711, 0.8466], ["In", 0.9965, 0.5194, 0.9265], ["O", 0.1629, 0.3032, 0.4976], ["O", 0.3682, 0.7754, 0.5249], ["O", 0.475, 0.8048, 0.7427], ["O", 0.9507, 0.0587, 0.5912], ["In", 0.1279, 0.2499, 0.9195], ["O", 0.64, 0.0866, 0.667], ["Ga", 0.8548, 0.4066, 0.509], ["In", 0.2679, 0.5217, 0.764], ["In", 0.8155, 0.2879, 0.7175], ["O", 0.067, 0.9183, 0.7137], ["O", 0.8368, 0.114, 0.7337], ["In", 0.6639, 0.6205, 0.5243], ["O", 0.7706, 0.8478, 0.8928], ["O", 0.6908, 0.965, 0.6009], ["O", 0.5339, 0.8162, 0.9373], ["O", 0.6407, 0.4174, 0.6247], ["O", 0.4488, 0.1688, 0.7312], ["O", 0.8624, 0.3633, 0.977], ["O", 0.2641, 0.3497, 0.7379], ["In", 0.9024, 0.8994, 0.8137], ["O", 0.6141, 0.4275, 0.8374], ["O", 0.1979, 0.9936, 0.6374], ["In", 0.9557, 0.6669, 0.5986], ["O", 0.2479, 0.6996, 0.7815], ["O", 0.2901, 0.7538, 0.682], ["O", 0.7431, 0.9505, 0.8271], ["In", 0.4702, 0.7594, 0.574], ["O", 0.8357, 0.682, 0.6863], ["O", 0.7932, 0.6854, 0.4889], ["O", 0.3803, 0.9049, 0.4525], ["O", 0.7597, 0.2593, 0.5107], ["In", 0.4709, 0.4893, 0.6178], ["Ga", 0.2208, 0.6738, 0.6421], ["In", 0.8934, 0.3076, 0.8325], ["O", 0.4459, 0.6369, 0.8435], ["O", 0.9792, 0.5202, 0.4916], ["In", 0.0063, 0.0773, 0.7408], ["O", 0.7913, 0.1904, 0.8644], ["O", 0.8306, 0.5842, 0.9394], ["O", 0.1185, 0.4072, 0.9497], ["O", 0.6152, 0.1433, 0.4566], ["Ga", 0.4646, 0.483, 0.8437], ["O", 0.5261, 0.8369, 0.8244], ["O", 0.9372, 0.4149, 0.7213], ["O", 0.538, 0.8097, 0.6278]]}, "definitions": "The barrier for holes is the channel's valence edge less the insulator's, and that for electrons is the insulator's conduction edge less the channel's. By our own rule, the glass's valence edge passes over one filled level for every 20 anions, which in oxides usually puts it 0.2 to 0.7 eV under the highest, and with nitrogen can put it further. Its conduction edge passes over up to as many empty levels that are spread over fewer than ten atoms.", "run_times": ["r²SCAN and HSE06 on the channel's crystal in our DFT code (8 atoms): 28 s on 16 vCPUs (AMD EPYC).", "melt, quench and vibrations of the glass with PET-MAD, 6 runs (115 atoms): 1,125 to 2,936 s each on 4 vCPUs (AMD EPYC, Intel Xeon).", "r²SCAN relaxation of the glass in our DFT code, 6 runs (115 atoms): 161 to 411 s each on 16 vCPUs (AMD EPYC, Intel Xeon).", "levels of the glass in our DFT code, once with HSE06 and twice with dielectric-dependent PBE0, 6 runs (115 atoms): 314 to 656 s each on 16 vCPUs (AMD EPYC, Intel Xeon).", "melt and quench of the insulator on the channel with PET-MAD, 10 runs (265 atoms): 1,167 to 1,641 s each on 16 vCPUs (AMD EPYC).", "r²SCAN relaxation of the stack in our DFT code, 10 runs (265 atoms): 251 to 533 s each on 16 vCPUs (AMD EPYC, Intel Xeon)."]}